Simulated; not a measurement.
{"series": "On the fivefold site of the (01-12) face of a trifluoride of corner-sharing octahedra, AlCl₃ hands one Cl to a metal atom, and leaves with one of the surface's halogen atoms", "what_changes": "the compound", "about": "These values are gathered from the members' own records, and the series may have further members that aren't given here. A pair of members is compared in the methods that have both. The methods disagree on it if two put it in opposite orders, each by more than any stated margin, and it's otherwise too close to tell if one is within that margin. Signs are counted likewise. A percentage is null where the mean size is within the margin. Agreement between methods doesn't show that they're right.", "quantities": [{"quantity": "the largest rise on the whole way from the reactants to the products, any desorption included, in eV", "methods_and_checks": ["A model of a step in thermal atomic layer etching. Materials and reagents are varied systematically, so this pair needn't be a known or workable etch. A star marks what is bound to the surface. Each gas is the one written molecule, though some would condense or form dimers, as those of Al and Ga do strongly. Plane-wave PAW DFT on slabs in the DFT code, with no zero-point terms. A learned potential proposed the structures, r²SCAN+rVV10 converged them, and any other method is a single point on those. This sort missed our check against the temperatures at which chlorosilanes begin to exchange Cl for F on fluoride powders, which tests only an order. Over 14 cases, the path's highest point over the free reagent in r²SCAN+rVV10 put 16 of 22 like pairs (73%) in the measured order, where the mark was 75% and chance gives 50%. No other reagent or sort of surface was tested. Si(CH₃)₄, which doesn't react, lay above SiCl₄ on 5 of the 5 fluorides that have both values, where the mark was 5 of 6. No single step's measured barrier was found. RPBE has no dispersion term, so can put a state that dispersion binds, as it does a large adsorbed molecule, far too high. The methods' agreement is therefore also counted without it. A search with twice the effort and another seed led DFT to a highest saddle or a product over 0.1 eV lower in 8 of 28 repeated cases (by up to 1.19 eV), and to another sort of outcome in 3. On bare oxides alone, it found a lower one in 4 of 7. "], "members": [{"member": "AlF₃", "note": "F* + AlCl₃ → Cl* + AlFCl₂. Al goes to a terminal F that isn't bonded to that Al atom. Once the gas had left, the ligand moved to another atom. The path was followed only to where the leaving halogen is still bonded to the surface, so a saddle may follow, and the rise may be larger. No saddle was found on its path. Its own record lists a doubt.", "r²SCAN+rVV10": 3.0, "HSE06-D3(BJ)": 2.8, "rev-vdW-DF2": 2.48, "RPBE": 1.27, "ωB97M-V": 2.88}, {"member": "GaF₃", "note": "F* + AlCl₃ → Cl* + AlFCl₂. Al goes to a terminal F that isn't bonded to that Ga atom. Once the gas had left, the ligand moved to another atom. In r²SCAN+rVV10 it is the leaving molecule's desorption (with any later settling of the surface), after the exchange, from the most strongly bound state that a separate search found, into which no path was calculated. Along the path alone it's 2.13 eV. No saddle was found on its path.", "r²SCAN+rVV10": 2.69, "HSE06-D3(BJ)": 2.51, "rev-vdW-DF2": 2.22, "RPBE": 1.36, "ωB97M-V": 2.59}], "agreement": {"margin": 0.03, "all methods but RPBE": {"on_each_member's_sign": {"agree": 2, "disagree": 0}, "on_each_pair's_order": {"agree": 1, "disagree": 0}}, "all methods": {"on_each_member's_sign": {"agree": 2, "disagree": 0}, "on_each_pair's_order": {"agree": 0, "disagree": 1}}, "HSE06-D3(BJ) against r²SCAN+rVV10": {"on_each_member's_sign": {"agree": 2, "disagree": 0}, "on_each_pair's_order": {"agree": 1, "disagree": 0}, "mean_difference": -0.19, "mean_absolute_difference_as_percent_of_the_mean_size": 6.7, "mean_absolute_difference_in_changes_between_members_as_percent_of_their_mean_size": 6.5}, "rev-vdW-DF2 against r²SCAN+rVV10": {"on_each_member's_sign": {"agree": 2, "disagree": 0}, "on_each_pair's_order": {"agree": 1, "disagree": 0}, "mean_difference": -0.495, "mean_absolute_difference_as_percent_of_the_mean_size": 17.4, "mean_absolute_difference_in_changes_between_members_as_percent_of_their_mean_size": 16.1}, "ωB97M-V against r²SCAN+rVV10": {"on_each_member's_sign": {"agree": 2, "disagree": 0}, "on_each_pair's_order": {"agree": 1, "disagree": 0}, "mean_difference": -0.11, "mean_absolute_difference_as_percent_of_the_mean_size": 3.9, "mean_absolute_difference_in_changes_between_members_as_percent_of_their_mean_size": 6.5}, "RPBE against r²SCAN+rVV10": {"on_each_member's_sign": {"agree": 2, "disagree": 0}, "on_each_pair's_order": {"agree": 0, "disagree": 1}, "mean_difference": -1.53, "mean_absolute_difference_as_percent_of_the_mean_size": 53.8, "mean_absolute_difference_in_changes_between_members_as_percent_of_their_mean_size": 129.0}}}, {"quantity": "the adsorption energy, in eV", "methods_and_checks": ["A model of a step in thermal atomic layer etching. Materials and reagents are varied systematically, so this pair needn't be a known or workable etch. A star marks what is bound to the surface. Each gas is the one written molecule, though some would condense or form dimers, as those of Al and Ga do strongly. Plane-wave PAW DFT on slabs in the DFT code, with no zero-point terms. A learned potential proposed the structures, r²SCAN+rVV10 converged them, and any other method is a single point on those. This sort missed our check against the temperatures at which chlorosilanes begin to exchange Cl for F on fluoride powders, which tests only an order. Over 14 cases, the path's highest point over the free reagent in r²SCAN+rVV10 put 16 of 22 like pairs (73%) in the measured order, where the mark was 75% and chance gives 50%. No other reagent or sort of surface was tested. Si(CH₃)₄, which doesn't react, lay above SiCl₄ on 5 of the 5 fluorides that have both values, where the mark was 5 of 6. No single step's measured barrier was found. RPBE has no dispersion term, so can put a state that dispersion binds, as it does a large adsorbed molecule, far too high. The methods' agreement is therefore also counted without it. A search with twice the effort and another seed led DFT to a highest saddle or a product over 0.1 eV lower in 8 of 28 repeated cases (by up to 1.19 eV), and to another sort of outcome in 3. On bare oxides alone, it found a lower one in 4 of 7. "], "members": [{"member": "AlF₃", "note": "F* + AlCl₃ → Cl* + AlFCl₂. The gas is bound as an adduct, by its Al to the surface's F. Once the gas had left, the ligand moved to another atom. Its own record lists a doubt.", "r²SCAN+rVV10": -2.88, "HSE06-D3(BJ)": -2.7, "rev-vdW-DF2": -2.38, "RPBE": -1.06, "ωB97M-V": -2.79}, {"member": "GaF₃", "note": "F* + AlCl₃ → Cl* + AlFCl₂. The gas is bound as an adduct, by its Al to the surface's F. Once the gas had left, the ligand moved to another atom.", "r²SCAN+rVV10": -2.57, "HSE06-D3(BJ)": -2.33, "rev-vdW-DF2": -2.04, "RPBE": -0.62, "ωB97M-V": -2.49}], "agreement": {"margin": 0.03, "all methods but RPBE": {"on_each_member's_sign": {"agree": 2, "disagree": 0}, "on_each_pair's_order": {"agree": 1, "disagree": 0}}, "all methods": {"on_each_member's_sign": {"agree": 2, "disagree": 0}, "on_each_pair's_order": {"agree": 1, "disagree": 0}}, "HSE06-D3(BJ) against r²SCAN+rVV10": {"on_each_member's_sign": {"agree": 2, "disagree": 0}, "on_each_pair's_order": {"agree": 1, "disagree": 0}, "mean_difference": 0.21, "mean_absolute_difference_as_percent_of_the_mean_size": 7.7, "mean_absolute_difference_in_changes_between_members_as_percent_of_their_mean_size": 19.4}, "rev-vdW-DF2 against r²SCAN+rVV10": {"on_each_member's_sign": {"agree": 2, "disagree": 0}, "on_each_pair's_order": {"agree": 1, "disagree": 0}, "mean_difference": 0.515, "mean_absolute_difference_as_percent_of_the_mean_size": 18.9, "mean_absolute_difference_in_changes_between_members_as_percent_of_their_mean_size": 9.7}, "ωB97M-V against r²SCAN+rVV10": {"on_each_member's_sign": {"agree": 2, "disagree": 0}, "on_each_pair's_order": {"agree": 1, "disagree": 0}, "mean_difference": 0.085, "mean_absolute_difference_as_percent_of_the_mean_size": 3.1, "mean_absolute_difference_in_changes_between_members_as_percent_of_their_mean_size": 3.2}, "RPBE against r²SCAN+rVV10": {"on_each_member's_sign": {"agree": 2, "disagree": 0}, "on_each_pair's_order": {"agree": 1, "disagree": 0}, "mean_difference": 1.88, "mean_absolute_difference_as_percent_of_the_mean_size": 69.2, "mean_absolute_difference_in_changes_between_members_as_percent_of_their_mean_size": 41.9}}}, {"quantity": "the reaction energy, in eV", "methods_and_checks": ["A model of a step in thermal atomic layer etching. Materials and reagents are varied systematically, so this pair needn't be a known or workable etch. A star marks what is bound to the surface. Each gas is the one written molecule, though some would condense or form dimers, as those of Al and Ga do strongly. Plane-wave PAW DFT on slabs in the DFT code, with no zero-point terms. A learned potential proposed the structures, r²SCAN+rVV10 converged them, and any other method is a single point on those. This sort missed our check against the temperatures at which chlorosilanes begin to exchange Cl for F on fluoride powders, which tests only an order. Over 14 cases, the path's highest point over the free reagent in r²SCAN+rVV10 put 16 of 22 like pairs (73%) in the measured order, where the mark was 75% and chance gives 50%. No other reagent or sort of surface was tested. Si(CH₃)₄, which doesn't react, lay above SiCl₄ on 5 of the 5 fluorides that have both values, where the mark was 5 of 6. No single step's measured barrier was found. RPBE has no dispersion term, so can put a state that dispersion binds, as it does a large adsorbed molecule, far too high. The methods' agreement is therefore also counted without it. A search with twice the effort and another seed led DFT to a highest saddle or a product over 0.1 eV lower in 8 of 28 repeated cases (by up to 1.19 eV), and to another sort of outcome in 3. On bare oxides alone, it found a lower one in 4 of 7. "], "members": [{"member": "AlF₃", "note": "F* + AlCl₃ → Cl* + AlFCl₂. Once the gas had left, the ligand moved to another atom. A first search with the ligand held on the reacting atom put it 0.6 eV higher in r²SCAN+rVV10. Its own record lists a doubt.", "r²SCAN+rVV10": 0.12, "HSE06-D3(BJ)": 0.09, "rev-vdW-DF2": 0.1, "RPBE": 0.2, "ωB97M-V": 0.08}, {"member": "GaF₃", "note": "F* + AlCl₃ → Cl* + AlFCl₂. Once the gas had left, the ligand moved to another atom. A first search with the ligand held on the reacting atom put it 0.2 eV higher in r²SCAN+rVV10.", "r²SCAN+rVV10": -0.44, "HSE06-D3(BJ)": -0.47, "rev-vdW-DF2": -0.48, "RPBE": -0.34, "ωB97M-V": -0.49}], "agreement": {"margin": 0.03, "all methods but RPBE": {"on_each_member's_sign": {"agree": 2, "disagree": 0}, "on_each_pair's_order": {"agree": 1, "disagree": 0}}, "all methods": {"on_each_member's_sign": {"agree": 2, "disagree": 0}, "on_each_pair's_order": {"agree": 1, "disagree": 0}}, "HSE06-D3(BJ) against r²SCAN+rVV10": {"on_each_member's_sign": {"agree": 2, "disagree": 0}, "on_each_pair's_order": {"agree": 1, "disagree": 0}, "mean_difference": -0.03, "mean_absolute_difference_as_percent_of_the_mean_size": 10.7, "mean_absolute_difference_in_changes_between_members_as_percent_of_their_mean_size": 0.0}, "rev-vdW-DF2 against r²SCAN+rVV10": {"on_each_member's_sign": {"agree": 2, "disagree": 0}, "on_each_pair's_order": {"agree": 1, "disagree": 0}, "mean_difference": -0.03, "mean_absolute_difference_as_percent_of_the_mean_size": 10.7, "mean_absolute_difference_in_changes_between_members_as_percent_of_their_mean_size": 3.6}, "ωB97M-V against r²SCAN+rVV10": {"on_each_member's_sign": {"agree": 2, "disagree": 0}, "on_each_pair's_order": {"agree": 1, "disagree": 0}, "mean_difference": -0.045, "mean_absolute_difference_as_percent_of_the_mean_size": 16.1, "mean_absolute_difference_in_changes_between_members_as_percent_of_their_mean_size": 1.8}, "RPBE against r²SCAN+rVV10": {"on_each_member's_sign": {"agree": 2, "disagree": 0}, "on_each_pair's_order": {"agree": 1, "disagree": 0}, "mean_difference": 0.09, "mean_absolute_difference_as_percent_of_the_mean_size": 32.1, "mean_absolute_difference_in_changes_between_members_as_percent_of_their_mean_size": 3.6}}}]}